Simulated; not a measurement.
{"material": "amorphous Si₇₄P₂₆ oxide", "family": "silicate glasses and oxynitrides", "design": {"base": "Si", "second": "P", "second_percent": 26, "third": null, "third_percent": 0, "fourth": null, "fourth_percent": 0, "nitrogen": 0}, "nominal_atomic_percent": {"O": 68.05, "P": 8.31, "Si": 23.64}, "method": "One cell of this glass, which learned potentials quenched from the melt and DFT then relaxed. One cell's values scatter about the glass's. Springs kept the hot anions from pairing. So fast a quench leaves more disorder than a real glass has, and the composition may really crystallise or unmix. VASP then calculated the cells in r²SCAN+rVV10 at one k-point, without spin. A cell counts as relaxed if no force is over 0.15 eV/Å. A learned potential proposes how the ions follow a strain or a field, and directions in which it slides are pinned. That can leave one cell's modulus a fifth too high. The moduli are Voigt's averages, an upper bound. Neighbours are counted within 1.32 times the cation's usual distance to its three nearest anions, and their means are over the cations. The mean bond length averages each kind of bond's median. The formation energy is from the elements' crystals and molecules, whose runs had their own cutoff and k-meshes, with no correction. The electrons' responses are plain r²SCAN's. The spectrum is of independent electrons on a finer mesh, with the empty bands raised by HSE06's shift. Tauc's line is fitted where α is 30,000 to 200,000 per cm, and no gap is given where it ends well below the cells' lowest transitions. The index is at 633 nm, from ε∞ in a finite field, with that spectrum's dispersion.", "check_against_measurements": {"summary": "Against measurements on dense films and bulk glasses of oxides and oxynitrides, this method's mean error, and its root-mean-square error in a change, were: density 1% low and 5% (45 cases); Young's modulus 18% low and 21% (29 cases); index 1% high and 3% (34 cases); dielectric constant κ 3% low and 37% (76 cases); Tauc gap 13% low and 23% (31 cases, and 1 with no value). Over amorphous materials of all sorts, they were 1% high and 2% for 50 bond lengths, and 1% high and 13% for 53 coordination numbers. No formation energy or thermal conductivity was compared.", "properties": {"density": {"bar": "met", "least_change_taken_as_resolved": "12%"}, "Young's modulus": {"bar": "missed, with an error in a change of 21% (23% among films), against a bar of 11% and 64% for predicting no change", "least_change_taken_as_resolved": "26%"}, "refractive index": {"bar": "missed, with an error in a change of 4.1% among films, against a bar of 3.5% and 19% for predicting no change", "least_change_taken_as_resolved": "7%"}, "dielectric constant κ": {"bar": "missed, with an error in a change of 37% (45% among films), against a bar of 15% and 90% for predicting no change", "least_change_taken_as_resolved": "57%"}, "Tauc gap": {"bar": "missed, with an error in a change of 23%, against a bar of 9% and 39% for predicting no change", "least_change_taken_as_resolved": "26%"}, "mean bond length": {"bar": "missed, with an error in a change of 2.7% among films, against a bar of 2% and 22% for predicting no change", "least_change_taken_as_resolved": "4%"}, "mean coordination number": {"bar": "missed, with an error in a change of 13% (15% among films), against a bar of 10% and 69% for predicting no change", "least_change_taken_as_resolved": "17%"}}}, "atoms_in_the_cell": {"O": 66, "P": 8, "Si": 23}, "density_g_per_cm3": 2.182, "youngs_modulus_gpa": 57.269, "mean_coordination": 4.032, "mean_bond_length_angstrom": 1.605, "formation_energy_ev_per_atom": -2.77, "static_dielectric_constant": 3.786, "refractive_index": 1.452, "tauc_gap_ev": 8.008, "bulk_modulus_gpa": 39.071, "shear_modulus_gpa": 22.803, "electronic_dielectric_constant": 2.086, "hse06_gap_between_levels_at_gamma_ev": 6.783, "failures": [], "structure_from_the_learned_potential": {"cubic_cell_side_angstrom": 11.403, "positions_angstrom": {"O": [[2.365, 7.859, 0.979], [9.628, 6.764, 10.314], [10.781, 4.978, 2.265], [8.302, 8.321, 6.799], [9.24, 7.349, 2.161], [9.861, 8.911, 8.917], [7.675, 6.826, 4.642], [6.886, 0.41, 2.315], [7.008, 10.846, 11.193], [6.953, 2.92, 5.897], [11.363, 5.406, 4.633], [5.138, 4.298, 1.426], [8.824, 1.223, 4.975], [9.522, 11.089, 6.862], [9.745, 8.984, 0.2], [1.03, 9.139, 5.029], [0.556, 8.171, 10.466], [9.158, 0.387, 1.014], [8.892, 4.502, 0.544], [7.556, 10.15, 8.709], [9.995, 8.14, 4.768], [3.23, 0.319, 9.798], [10.38, 10.761, 4.617], [5.488, 10.847, 6.786], [11.069, 1.973, 0.123], [6.083, 2.37, 3.527], [2.098, 10.662, 3.176], [6.18, 0.95, 9.243], [0.005, 4.311, 7.032], [6.282, 6.331, 2.372], [9.341, 3.193, 9.955], [8.256, 4.706, 3.108], [5.061, 6.531, 0.154], [3.028, 8.24, 3.543], [4.324, 2.989, 5.444], [6.99, 3.395, 9.304], [5.974, 4.828, 4.438], [7.077, 2.882, 0.346], [9.678, 2.624, 2.302], [9.458, 3.711, 5.367], [10.282, 0.858, 9.238], [5.102, 9.963, 9.652], [4.756, 2.842, 10.553], [1.242, 6.425, 2.847], [7.978, 9.541, 1.805], [4.754, 2.685, 7.948], [1.27, 10.222, 0.636], [9.578, 6.128, 6.365], [3.806, 6.088, 2.334], [8.9, 2.124, 7.405], [7.576, 7.591, 9.14], [3.322, 10.038, 7.877], [3.327, 0.787, 6.577], [0.03, 1.618, 6.999], [2.857, 9.196, 10.137], [1.496, 3.902, 3.237], [7.665, 7.638, 0.203], [3.47, 9.972, 5.457], [7.918, 10.247, 4.982], [7.465, 5.433, 10.295], [0.48, 2.951, 9.198], [11.294, 9.376, 2.692], [2.277, 3.057, 7.163], [0.067, 0.604, 2.234], [4.953, 1.684, 1.47], [4.674, 0.228, 3.563]], "P": [[4.042, 10.8, 6.635], [8.73, 8.33, 1.225], [3.605, 10.365, 9.419], [0.591, 5.041, 3.238], [5.084, 5.865, 1.449], [5.553, 1.086, 2.796], [9.03, 11.113, 5.327], [8.062, 6.786, 10.349]], "Si": [[2.613, 7.173, 2.416], [10.06, 1.021, 7.652], [9.354, 4.203, 2.025], [7.983, 3.79, 10.648], [10.995, 9.273, 4.29], [10.461, 4.87, 5.872], [3.687, 2.381, 6.803], [10.391, 8.246, 10.283], [6.47, 10.865, 9.663], [7.101, 5.689, 3.647], [7.749, 11.065, 1.186], [8.851, 7.375, 5.606], [2.437, 9.54, 4.298], [5.68, 2.491, 9.241], [10.647, 2.281, 10.015], [0.842, 10.61, 2.155], [8.5, 2.542, 5.908], [1.772, 8.878, 11.299], [5.479, 2.948, 0.575], [8.339, 8.824, 8.301], [5.781, 3.285, 4.847], [10.333, 1.426, 1.449], [0.738, 2.979, 7.595]]}}, "structure_relaxed_by_dft": {"cubic_cell_side_angstrom": 11.406, "positions_angstrom": {"O": [[2.367, 7.871, 0.982], [9.642, 6.774, 10.306], [10.792, 4.988, 2.245], [8.307, 8.322, 6.807], [9.252, 7.353, 2.184], [9.864, 8.932, 8.925], [7.673, 6.828, 4.647], [6.881, 0.401, 2.309], [7.026, 10.842, 11.194], [6.941, 2.901, 5.903], [11.34, 5.396, 4.613], [5.143, 4.305, 1.435], [8.82, 1.213, 4.983], [9.528, 11.078, 6.857], [9.759, 8.974, 0.212], [1.026, 9.147, 5.03], [0.568, 8.185, 10.462], [9.165, 0.385, 1.032], [8.881, 4.513, 0.542], [7.558, 10.169, 8.703], [9.997, 8.14, 4.774], [3.235, 0.337, 9.778], [10.364, 10.756, 4.607], [5.487, 10.852, 6.789], [11.066, 1.972, 0.123], [6.086, 2.35, 3.534], [2.101, 10.663, 3.179], [6.179, 0.961, 9.257], [11.406, 4.305, 7.02], [6.288, 6.329, 2.372], [9.339, 3.192, 9.956], [8.27, 4.714, 3.114], [5.089, 6.527, 0.151], [3.026, 8.241, 3.551], [4.318, 2.986, 5.442], [6.979, 3.407, 9.304], [5.982, 4.814, 4.43], [7.076, 2.882, 0.344], [9.682, 2.634, 2.302], [9.442, 3.704, 5.373], [10.28, 0.846, 9.244], [5.104, 9.981, 9.657], [4.749, 2.86, 10.557], [1.253, 6.416, 2.856], [7.991, 9.534, 1.803], [4.743, 2.676, 7.951], [1.269, 10.236, 0.633], [9.581, 6.128, 6.366], [3.82, 6.104, 2.322], [8.893, 2.105, 7.413], [7.586, 7.617, 9.161], [3.331, 10.044, 7.883], [3.33, 0.781, 6.574], [0.021, 1.611, 6.993], [2.866, 9.227, 10.148], [1.478, 3.893, 3.239], [7.69, 7.622, 0.216], [3.466, 9.979, 5.468], [7.908, 10.249, 4.996], [7.487, 5.443, 10.277], [0.47, 2.945, 9.193], [11.3, 9.38, 2.688], [2.268, 3.048, 7.16], [0.067, 0.61, 2.245], [4.962, 1.686, 1.473], [4.671, 0.218, 3.548]], "P": [[4.044, 10.801, 6.641], [8.745, 8.322, 1.237], [3.612, 10.383, 9.42], [0.585, 5.04, 3.23], [5.097, 5.87, 1.448], [5.556, 1.079, 2.792], [9.026, 11.107, 5.328], [8.078, 6.793, 10.351]], "Si": [[2.614, 7.176, 2.418], [10.06, 1.005, 7.656], [9.36, 4.214, 2.02], [7.98, 3.796, 10.643], [10.994, 9.271, 4.286], [10.451, 4.865, 5.864], [3.68, 2.375, 6.802], [10.406, 8.257, 10.284], [6.477, 10.878, 9.67], [7.107, 5.689, 3.649], [7.757, 11.06, 1.19], [8.851, 7.377, 5.61], [2.438, 9.546, 4.306], [5.672, 2.497, 9.244], [10.643, 2.275, 10.017], [0.844, 10.621, 2.155], [8.491, 2.53, 5.916], [1.779, 8.892, 11.302], [5.477, 2.955, 0.577], [8.342, 8.842, 8.303], [5.779, 3.275, 4.847], [10.338, 1.43, 1.456], [0.729, 2.973, 7.59]]}}, "run_times": ["melt and quench on the learned potential PET-MAD-S 1.6 (100 atoms): 3,401 s on 4 vCPUs (Intel Xeon).", "r²SCAN+rVV10 relaxation in VASP, 6 runs (97 to 100 atoms): 239 to 824 s each on 16 vCPUs (AMD EPYC, Intel Xeon).", "r²SCAN response to a field in VASP, 4 runs (97 to 100 atoms): 677 to 2,007 s each on 16 vCPUs (AMD EPYC, Intel Xeon).", "r²SCAN response to a field in VASP (again, by damped steps, as the Born charges had missed their sum rule), 2 runs (97 to 100 atoms): 2,397 to 2,890 s each on 16 vCPUs (AMD EPYC).", "r²SCAN+rVV10 force constants in VASP, 4 runs (97 to 100 atoms): 410 to 667 s each on 16 vCPUs (AMD EPYC, Intel Xeon).", "r²SCAN+rVV10 elastic constants in VASP, 6 runs (97 to 100 atoms): 590 to 1,212 s each on 16 vCPUs (AMD EPYC, Intel Xeon).", "HSE06 levels in VASP, 4 runs (97 to 100 atoms): 112 to 152 s each on 16 vCPUs (AMD EPYC, Intel Xeon).", "r²SCAN optical spectrum in VASP, 4 runs (97 to 100 atoms): 386 to 870 s each on 16 vCPUs (AMD EPYC, Intel Xeon).", "melt and quench on the learned potential PET-MAD-S 1.6 (with VASP's single points, to correct its pressure), 5 runs (97 atoms): 5,869 to 6,828 s each on 4 vCPUs (AMD EPYC)."]}